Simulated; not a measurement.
{"title": "On bare hexagonal La₂O₃(0001), Al(CH₃)₃ converts the oxide: one La atom leaves with CH₃ ligands, and the rest of the reagent stays", "sort": "conversion", "process": "A model of a step in thermal atomic layer etching. Materials and reagents are varied systematically, so this pair needn't be a known or workable etch.", "surface": "bare hexagonal La₂O₃(0001). The reacting atom is one of the top La atoms, chosen for its low coordination. It starts with 6 O as neighbours.", "notation": "Each energy is that of its equation's right side less the left, so it's negative where energy is released. What isn't in square brackets is a gas.", "series": [{"series": "On oxides, Al(CH₃)₃ converts the oxide: a metal atom leaves with CH₃ ligands, and the rest of the reagent stays", "what_changes": "the surface", "here": "bare hexagonal La₂O₃(0001)"}, {"series": "On bare hexagonal La₂O₃(0001), a reagent converts the oxide: one La atom leaves with CH₃ ligands, and the rest of the reagent stays", "what_changes": "the reagent", "here": "Al(CH₃)₃"}, {"series": "On bare hexagonal La₂O₃(0001), M(CH₃)₃ converts the oxide: one La atom leaves with CH₃ ligands, and the rest of the reagent stays", "what_changes": "the central atom M", "here": "Al"}], "method": {"slab": "The slab was cut from the bulk crystal, with 2 layers of five planes, of which the lowest is held. Its back is bare and relaxed. For this record DFT relaxed all but the 45 held atoms of the slab's 90 (La₃₆O₅₄), in a periodic cell of 11.79 by 11.79 Å at 120° (1.20 nm²) that is 30 Å high.", "dft": "Plane-wave PAW DFT in our DFT code, with a cutoff of 570 eV (around which the plane waves fade out), a 2×2 mesh of k-points shifted from Γ by 0.5 and 0.5 of a step, Gaussian smearing of 0.02 eV and a dipole correction. Each gas is one molecule in a box, at the same cutoff. Structures were converged on r²SCAN+rVV10's own forces, to 0.03 eV/Å unless a doubt says otherwise, by our optimiser, in which a learned potential only chooses the next point. Each energy is then a single point with a search for lower electronic states, magnetic ones included. The values in HSE06-D3(BJ), rev-vdW-DF2, RPBE and ωB97M-V are such single points on r²SCAN+rVV10's structures, and not those methods' own minima or saddles. RPBE has no dispersion term, so can put a state that dispersion binds, as it does a large adsorbed molecule, far too high.", "search": "Each changed surface was searched with the potential PET-MAD-S 1.6, learned from r²SCAN without spin, with D3(BJ) added, in 576 relaxations from random starts, short hot dynamics, ligands placed anew and hops of anions. Only forms in which every ligand is whole and bonded to some metal atom or the new centre, and no other metal atom has moved by over 1.6 Å, were counted. Those counts include a deeper search, from new starts and with more moves of anions, for the surface with 1 Al in place of its La atom. Molecules' shapes and spins were searched with the learned potential OrbMol-v2. DFT relaxed the lowest one or few of each, and its own lowest is given. A lower form may exist."}, "known_errors": ["This sort of step hasn't been checked against measurements on surfaces.", "A search with twice the effort and another seed led DFT to a form of one of the changed surfaces over 0.1 eV lower in 11 of 46 repeated cases (by up to 1.33 eV). Those repeats were made without any deeper search. On halides, slabs with 1.5 to 2.1 times the atoms changed 12 cases' energies by 0.076 eV on average (2.1% of their mean size), and by at most 0.22. VASP, on the same structures and where it found the same total moments, changed 26 cases' energies by 0.035 eV on average (1.3% of their mean size), and by at most 0.18. A finer k-mesh changed 24 cases' energies by 0.007 eV on average (0.2% of their mean size), and by at most 0.08.", "With two or more ligands on the atom, one search alone can miss a far lower form. ", "Molecules and crystals passed our check of the changes between like cases, against measured or tabulated enthalpies, which include the vibrations that these energies lack. r²SCAN+rVV10's mean errors, with their shares of the enthalpies' mean size, were 0.17 eV (5%) for 19 sublimations of halides, 0.10 eV (9%) for 13 gaseous dimers and adducts, 0.31 eV (33%) for 9 gas reactions that each exchange two to four F for Cl (half of it from InF₃ alone) and 0.33 eV (35%) for 4 reactions that form gaseous acetylacetonates. In the first two groups its values mostly lie above the enthalpies. On r²SCAN+rVV10's structures the four shares were 4, 8, 50 and 52% in HSE06-D3(BJ); 11, 10, 39 and 46% in rev-vdW-DF2; 43, 42, 41 and 53% in RPBE; 4, 5, 35 and 24% in ωB97M-V.", "Energies are electronic ones, extrapolated to no smearing, with no zero-point, thermal or entropy terms and no spin–orbit coupling. They hold for this slab and coverage, and the slab's size wasn't varied for this case.", "These are differences between minima. No barrier was calculated, nor any decomposition of the ligands, and each gas is the one written molecule, though some would condense or form larger ones.", "A conversion counts from the free reagent and the bare surface, so it includes the binding of all that stays. The merely adsorbed reagent may lie far lower, so a negative value doesn't show that the oxide is etched."], "values": [{"quantity": "energy of the conversion", "definition": "[the starting surface] + Al(CH₃)₃ → [the surface with 1 Al in place of its La atom] + La(CH₃)₃", "eV": {"r²SCAN+rVV10": 4.03, "HSE06-D3(BJ)": 4.28, "rev-vdW-DF2": 3.97, "RPBE": 3.37, "ωB97M-V": 4.2}, "agreement": "The 4 methods with dispersion agree on the sign, and span 0.31 eV, or 8% of r²SCAN+rVV10's value. RPBE, without dispersion, has the same sign as r²SCAN+rVV10."}], "states": {"about": "All of these are r²SCAN+rVV10's, unless a key names another method. An atom's number is its place in the cell, and a bonded neighbour is any atom within about 1.3 times the sum of the covalent radii. A slab's gap and edges are those of the whole thin slab at its k-points, surface states and underside included, so they aren't the material's own. Those points omit Γ, so they can overstate even the slab's gap, and serve only to compare states. Where a molecule has no bound empty level, its LUMO is a state of its box. The dipole is the whole cell's, and is positive where its positive end is on top. Numbers differ from state to state. Positions are those of the reacting atom, its ligands and their bonded neighbours, or of the atoms around a vacancy, with the vacuum along +z.", "each": [{"state": "the starting surface", "formula": "La₃₆O₅₄", "bonded_neighbours_Å": {"La78": "O87 2.35, O90 2.35, O86 2.35, O69 2.72, O70 2.72, O72 2.72"}, "bonds_that_tie_it_to_the_surface_Å": {"La78": [2.35, 2.35, 2.35, 2.72, 2.72, 2.72]}, "bader_charges_e": {"La78": 2.09}, "gap_eV": {"r²SCAN+rVV10": 4.45, "HSE06-D3(BJ)": 5.39}, "band_edges_from_the_vacuum_eV": {"r²SCAN+rVV10": {"highest_filled": -5.74, "lowest_empty": -1.29}, "HSE06-D3(BJ)": {"highest_filled": -6.37, "lowest_empty": -0.98}}, "dipole_e_Å": 0.01, "positions_Å": "O69 0.00 6.80 14.16; O70 1.96 10.20 14.16; O72 3.92 6.80 14.16; La78 1.96 7.94 15.67; O86 1.96 5.67 16.27; O87 0.00 9.07 16.27; O90 3.92 9.07 16.27"}, {"state": "Al(CH₃)₃", "formula": "AlC₃H₉", "bonded_neighbours_Å": {"Al1": "C2 1.95, C10 1.95, C6 1.95"}, "bader_charges_e": {"Al1": 2.35, "C10": -0.75}}, {"state": "the surface with 1 Al in place of its La atom", "formula": "AlLa₃₅O₅₄", "other_starts_relaxed_by_dft_lie_higher_by_eV": [0.21, 0.23], "bonded_neighbours_Å": {"Al90": "O86 1.76, O89 1.76, O85 1.76"}, "bonds_that_tie_it_to_the_surface_Å": {"Al90": [1.76, 1.76, 1.76]}, "bader_charges_e": {"Al90": 2.51}, "gap_eV": {"r²SCAN+rVV10": 4.09, "HSE06-D3(BJ)": 4.89}, "band_edges_from_the_vacuum_eV": {"r²SCAN+rVV10": {"highest_filled": -5.38, "lowest_empty": -1.29}, "HSE06-D3(BJ)": {"highest_filled": -6.01, "lowest_empty": -1.12}}, "dipole_e_Å": 0.14, "positions_Å": "O85 1.96 6.18 16.12; O86 0.44 8.81 16.12; O89 3.48 8.81 16.13; Al90 1.96 7.93 16.08"}, {"state": "La(CH₃)₃", "formula": "LaC₃H₉", "bonded_neighbours_Å": {"La1": "C6 2.46, C2 2.46, C10 2.46"}, "bader_charges_e": {"La1": 1.84, "C2": -0.49, "C6": -0.49, "C10": -0.49}, "homo_lumo_gap_eV": {"r²SCAN+rVV10": 3.45, "HSE06-D3(BJ)": 3.88}, "positions_Å": "La1 9.21 7.34 9.07; C2 6.78 7.14 9.41; H3 6.43 6.11 9.28; H4 6.48 7.46 10.42; H5 6.22 7.76 8.70; C6 10.10 8.51 11.05; H7 10.94 7.97 11.50; H8 10.47 9.51 10.79; H9 9.34 8.63 11.83; C10 9.50 8.90 7.18; H11 8.53 9.24 6.80; H12 10.07 9.79 7.48; H13 10.03 8.45 6.33"}]}, "run_times": ["r²SCAN+rVV10 relaxation in our DFT code, with the learned potential PET-MAD choosing the steps, 4 runs (90 atoms): 78 to 260 s each on 16 vCPUs (AMD EPYC, Intel Xeon).", "r²SCAN+rVV10 single point in our DFT code, with a search for lower electronic states, 4 runs (90 atoms): 175 to 779 s each on 16 vCPUs (AMD EPYC, Intel Xeon).", "search for low forms with the learned potential PET-MAD and D3(BJ), 4 runs (90 to 92 atoms): 1,760 to 4,633 s each on 16 vCPUs (AMD EPYC).", "search for low forms with the learned potential PET-MAD and D3(BJ) (90 atoms): 1,950 s on 32 vCPUs (AMD EPYC).", "rev-vdW-DF2 single point in our DFT code, with a search for lower electronic states, 2 runs (90 atoms): 117 to 209 s each on 16 vCPUs (AMD EPYC, Intel Xeon).", "RPBE single point in our DFT code, with a search for lower electronic states, 2 runs (90 atoms): 113 to 158 s each on 16 vCPUs (AMD EPYC).", "HSE06-D3(BJ) single point in our DFT code, with a search for lower electronic states (90 atoms): 36 s on one H200.", "ωB97M-V single point in our DFT code, with a search for lower electronic states (90 atoms): 90 s on one H200.", "search for a molecule's low forms with the learned potential OrbMol-v2, 2 runs (13 atoms): 18 to 26 s each on 8 vCPUs (AMD EPYC).", "r²SCAN+rVV10 relaxation of a molecule in our DFT code, with the learned potential OrbMol-v2 choosing the steps, 2 runs (13 atoms): 20 to 27 s each on 16 vCPUs (AMD EPYC).", "r²SCAN+rVV10 single point of a molecule in our DFT code, with a search for lower electronic states, 2 runs (13 atoms): 50 to 58 s each on 8 vCPUs (AMD EPYC).", "rev-vdW-DF2 single point of a molecule in our DFT code, with a search for lower electronic states, 2 runs (13 atoms): 27 to 33 s each on 8 vCPUs (AMD EPYC).", "RPBE single point of a molecule in our DFT code, with a search for lower electronic states, 2 runs (13 atoms): 17 to 19 s each on 8 vCPUs (AMD EPYC).", "HSE06-D3(BJ) single point of a molecule in our DFT code, with a search for lower electronic states (13 atoms): 41 s on 8 vCPUs (AMD EPYC).", "a run of our DFT code that needed more memory (13 atoms): 31 s on 8 vCPUs (AMD EPYC).", "ωB97M-V single point of a molecule in our DFT code, with a search for lower electronic states, 2 runs (13 atoms): 19 to 29 s each on one H200.", "a run of our DFT code that needed more memory, 2 runs (90 atoms): 727 to 1,874 s each on 16 vCPUs (AMD EPYC 9755, Intel Xeon).", "HSE06-D3(BJ) single point in our DFT code, with a search for lower electronic states (90 atoms): 474 s on 32 vCPUs (Intel Xeon).", "ωB97M-V single point in our DFT code, with a search for lower electronic states (90 atoms): 4,157 s on 32 vCPUs (AMD EPYC 9755).", "HSE06-D3(BJ) single point of a molecule in our DFT code, with a search for lower electronic states (13 atoms): 13 s on one H200."]}